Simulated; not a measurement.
{"formula": "PuZn3As3", "space_group": "R-3", "property": "magnetic ground state among collinear orders", "method": {"name": "r²SCAN", "program": "dft", "known_error": "On compounds of Ce, Yb and the actinides in our tests, it told rightly whether a magnet has a net moment or is an antiferromagnet in 29 of 41, and gave moments to 30 of 43 that have no magnetic order."}, "notes": ["The moments are spins alone, and a site's is that within a sphere whose radius is about 0.4 of its atom's shortest bond.", "The values with spin–orbit coupling rest on a further run, with no atom moved and the spins started along c. All the others leave it out. A small change in an actinide's spin doesn't show that the coupling matters little.", "A partly filled 5f shell has several states in r²SCAN, and a calculation can end in one that is up to 0.1 eV per atom above the lowest, with another gap and another ranking of the magnetic orders.", "The moments on plutonium are the spins alone, without the orbital moment, which opposes the spin and is usually as large or larger. The real moments on plutonium, and their order, may be quite different, or they may vanish. With five 5f electrons plutonium's real moment is about 1 μB at most, and with six it is zero, so a larger spin here doesn't mean a larger real moment.", "The ground state's band edges weren't searched for again with spin–orbit coupling, so its gap with that may be too wide. The ground state's two gaps alone don't show whether spin–orbit coupling has inverted the bands."], "caution": "Some of these results are doubtful; see the notes after them.", "structure": {"cell": {"a": 7.161, "c": 20.614}, "sites": [["Pu", "6c", 0, 0, 0.1663], ["Zn", "18f", 0.002, 0.3361, 0.6219], ["As", "18f", 0.0012, 0.3318, 0.415]], "relaxed_in": "r²SCAN", "starting_structure": "a calculated one from the Alexandria database"}, "values": {"magnetic_order": "antiferromagnetic", "kind_of_order_is_decided_in_this_method": true, "net_moment_μB_per_formula_unit": 0.0, "site_moments_μB": {"Pu": [4.89, -4.89], "As": [0.04, -0.04, 0.0]}, "with_spin_orbit": {"sizes_of_spin_moments_μB": {"Pu": 4.69}}, "without_it_on_the_same_k_points": {"sizes_of_spin_moments_μB": {"Pu": 4.89}}, "list_of_orders_from_another_structure_or_filling": [{"order": "the ground state's order (spins opposed in 2/3 of the Pu–Pu pairs at 4.14 Å and all at 6.83 Å)", "energy_meV_per_magnetic_atom": -97}, {"order": "spins opposed in 2/3 of the Pu–Pu pairs at 4.14 Å and none at 6.83 Å", "energy_meV_per_magnetic_atom": -95}, {"order": "spins opposed in 1/3 of the Pu–Pu pairs at 4.14 Å and all at 6.83 Å", "energy_meV_per_magnetic_atom": -95}, {"order": "spins opposed in 1/3 of the Pu–Pu pairs at 4.14 Å and none at 6.83 Å", "energy_meV_per_magnetic_atom": -94}, {"order": "parallel spins", "energy_meV_per_magnetic_atom": 0}, {"order": "spins opposed in all of the Pu–Pu pairs at 4.14 Å and none at 6.83 Å", "energy_meV_per_magnetic_atom": 73}]}, "ground_state": {"method": "r²SCAN", "program": "dft", "energy_above_hull_meV_per_atom": 0}, "notes_on_the_results": {"notes": ["By their coarse meshes of k-points, the list's energies can be several meV off.", "Spins are opposed in 2/3 of the Pu–Pu pairs at 4.13 Å. The spins form alternating (011) layers, 2.0 Å apart.", "This is the lowest state found from eight collinear starts. The list's distances and energies, per Pu, are from rougher runs with fewer k-points, on the structure to which parallel spins first relaxed. With the two compared states relaxed and with the full k-points, this state lies 5.9 meV per Pu below parallel spins. The list leaves out further states, from +43 up.", "Parallel spins gain 72 meV per Pu by a distortion that changes the crystal's symmetry, to which an opposed order led, and the comparison allows for that. Much of that gain may come from another filling of the f orbitals, and not from the atoms' moves.", "In its magnetic order, a distortion strains the crystal by up to 0.3% and shifts atoms by up to 0.03 Å, which is averaged out in the structure that is given.", "The list is from before parallel spins gained 72 meV per Pu, so its differences hold much of that gain, and aren't couplings of the spins.", "In r²SCAN, a gap as narrow as this crystal's is often half the real one, or less."]}}